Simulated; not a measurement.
{"formula": "GdPdBi", "space_group": "F-43m", "property": "relaxed structure and ground state", "method": {"name": "optB86b-vdW", "program": "VASP 6.6.1", "in_general": "The crystal is relaxed with density functional theory in VASP, a plane-wave PAW code, using optB86b-vdW, a nonlocal van der Waals functional, with spin. DFT starts from a learned potential's guess (PET-MAD or PET-OMat) where that lies near the starting structure, and from the starting structure too where the guess goes far. A few collinear magnetic orders are tried wherever a moment survives, and the relaxation keeps the starting symmetry unless such an order lowers it. All this is at 0 K, for perfectly ordered crystals, without zero-point energy, spin–orbit coupling or a Hubbard U. VASP gives the energies, forces and stresses, and our own optimiser moves the atoms and the cell, with the stress corrected for the finite cutoff."}, "caution": "Some of these results are doubtful; see the notes after them.", "values": {"volume_Å3_per_atom": 25.24, "density_g_per_cm3": 10.36, "formation_energy_eV_per_atom": -0.944, "band_gap_eV": 0.0, "magnetic_order": "antiferromagnetic", "net_spin_moment_μB_per_formula_unit": 0.0, "largest_atomic_spin_moment_μB": 6.95}, "structure": {"cell": {"a": 6.716}, "sites": [["Gd", "4a", 0, 0, 0], ["Pd", "4c", 0.25, 0.25, 0.25], ["Bi", "4b", 0.5, 0.5, 0.5]], "relaxed_in": "optB86b-vdW", "starting_structure": "a calculated one from the Materials Project", "before_relaxation": {"space_group": "F-43m", "cell": {"a": 6.736}, "sites": [["Gd", "4a", 0, 0, 0], ["Pd", "4c", 0.25, 0.25, 0.25], ["Bi", "4b", 0.5, 0.5, 0.5]]}}, "notes_on_the_results": {"notes": ["Relaxed GdPdBi: space group F-43m, 3 atoms in the primitive cell, 25.24 Å³ per atom, 10.36 g/cm³", "Neighbours: Gd has 4 Pd at 2.91 Å and 6 Bi at 3.36 Å. Pd has 4 Gd at 2.91 Å and 4 Bi at 2.91 Å. Bi has 4 Pd at 2.91 Å and 6 Gd at 3.36 Å.", "Formation energy: −0.944 eV per atom, from hcp Gd (space group P6_3/mmc, antiferromagnetic in optB86b-vdW, unlike the real metal), fcc Pd (space group Fm-3m, ferromagnetic in optB86b-vdW, unlike the real metal) and rhombohedral Bi (space group R-3m).", "Magnetism: undecided, since the lowest states are too close to rank with confidence. One has a net moment of 7.0 μB per formula unit, and the results here are for another, which is antiferromagnetic, with no net moment. Spins are opposed in half of the Gd–Gd pairs at 4.75 Å and in all at 6.72 Å. The spins form alternating (111) layers, 3.9 Å apart. The moments within atomic spheres, whose radii are about 0.4 of each atom's shortest bond and so grow with it, are Gd ±6.95 μB.", "This is the lowest state found from four collinear starts. On the structure relaxed from parallel spins, rougher runs with fewer k-points give the states these energies in meV per Gd, by the share of Gd–Gd pairs that are opposed: this order (half at 4.75 Å and all at 6.72 Å), −3.3; 2/3 at 4.75 Å and 1/3 at 6.72 Å, −1.2; parallel, 0; 2/3 at 4.75 Å and none at 6.72 Å, +0.3. With the full k-points, and relaxed only where that promised a gain, this state lies 3.8 meV per Gd below parallel spins. This order promised next to none, so its structure is the one to which the parallel start relaxed.", "Band gap (optB86b-vdW): none, or under 0.05 eV, as the valence and conduction bands touch or nearly do. They are at most 0.01 eV apart, and the search goes no further. The density of states at the Fermi level, averaged over about 0.1 eV, is under 0.02 per eV per atom."]}, "run_times": {"this_calculation": ["VASP, optB86b-vdW single point, 8 runs (spin-polarised): from 27 s (3 atoms, 4×4×4 k-mesh, light settings) to 5.7 min (12 atoms, 128 k-points, light settings) on 16 vCPUs, summing to 18 min.", "The learned potential PET-OMat, finite-difference Hessian to precondition DFT's relaxation, 2 runs (3 atoms): 6 to 7 s each on 4 vCPUs (AMD EPYC).", "VASP, optB86b-vdW relaxation, 3 runs (3 atoms, spin-polarised, 3 steps): from 2.3 min (7×7×7 k-mesh) to 6.6 min (12×12×12 k-mesh) on 16 vCPUs (AMD EPYC), summing to 13 min.", "VASP, optB86b-vdW single point with band energies (6 atoms, 864 k-points, bands at 383 k-points, spin-polarised): 21 min on 16 vCPUs (AMD EPYC).", "Together these used 14 vCPU-hours."]}}